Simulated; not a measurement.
{"formula": "Eu5Bi3", "space_group": "P6_3/mcm", "property": "relaxed structure and formation energy", "method": {"name": "r²SCAN+rVV10", "program": "our DFT code"}, "notes": ["A learned potential took the relaxation's first steps, and DFT finished it. No distortion of lower symmetry was looked for, except any that an order of spins or orbitals brings, so the crystal may be unstable against one.", "The values with spin–orbit coupling rest on a further run, with no atom moved and the spins started along c. All the others leave it out. In our tests on six compounds, our DFT code and VASP differed by 0.01 eV per atom on average in the coupling's effect on the formation energy.", "The hull is built from a list of measured and predicted phases of these elements, in the same method. Most of those were relaxed by a learned potential and then loosely by DFT, which in a few left the potential's cell as it was.", "Without spin–orbit coupling, which lowers free atoms of Tl, Pb, Bi and Po, the cohesive energy is too high.", "A label such as Eu1 counts that element's sites, in the structure's order.", "A real form can lie above another if it is made at high pressure or temperature. DFT can also misrank two forms, as r²SCAN puts rutile above anatase, and hcp Co above bcc.", "r²SCAN can make the volume of a compound of divalent Eu 5% too small."], "caution": "Some of these results are doubtful; see the notes after them.", "structure": {"cell": {"a": 9.502, "c": 7.059}, "sites": [["Eu", "4d", "1/3", "2/3", 0], ["Eu", "6g", 0.2528, 0, 0.25], ["Bi", "6g", 0.6117, 0, 0.25]], "relaxed_in": "r²SCAN+rVV10", "before_relaxation": {"source": "a measured one from the Crystallography Open Database", "space_group": "P6_3/mcm", "cell": {"a": 9.555, "c": 7.326}, "sites": [["Eu", "4d", "1/3", "2/3", 0], ["Eu", "6g", 0.2517, 0, 0.25], ["Bi", "6g", 0.6096, 0, 0.25]]}}, "values": {"formation_energy_eV_per_atom": -1.071, "energy_above_hull_meV_per_atom": 10, "cohesive_energy_eV_per_atom": 3.52, "band_gap_eV": 0.0, "states_at_fermi_level_per_eV_per_atom": null, "unenhanced_sommerfeld_coefficient_mJ_per_K2_per_mol_of_atoms": null, "density_g_per_cm3": 8.34, "volume_Å3_per_atom": 34.5, "magnetic_order": "ferromagnetic", "kind_of_order_is_decided_in_this_method": true, "net_moment_μB_per_formula_unit": 36.0, "formation_energy_with_spin_orbit_eV_per_atom": -1.053, "band_gap_with_spin_orbit_eV": 0.0, "states_at_fermi_level_with_spin_orbit_per_eV_per_atom": null, "dimensions_of_bonding": 3, "is_polar": false, "nearest_neighbours_Å": {"Eu–Bi": 3.24}, "neighbours": {"Eu1": "6 Bi at 3.43 Å and 8 Eu (2 at 3.53 and 6 at 4.02 Å)", "Eu2": "5 Bi (2 at 3.24, 1 at 3.41 and 2 at 3.76 Å) and 10 Eu (4 at 4.02, 2 at 4.16 and 4 at 4.27 Å)", "Bi": "9 Eu at 3.24 to 3.76 Å"}, "lowest_mixture_of_other_formulas": [{"formula": "Eu2Bi", "space_group": "I4/mmm", "share_of_atoms": 0.562, "formation_energy_eV_per_atom": -0.962, "structure_is_by_analogy": true}, {"formula": "Eu4Bi3", "space_group": "I-43d", "share_of_atoms": 0.438, "formation_energy_eV_per_atom": -1.138, "structure_is_from": "the Materials Project"}], "energy_above_that_mixture_meV_per_atom": -32}, "measured": ["Measured at an unlisted temperature: a = 9.555 Å and c = 7.326 Å (Leon-Escamilla and Corbett, Chemistry of Materials 18, 4782, 2006; COD 4002407). The relaxed volume is 4.7% smaller. In the measured cell, the relaxed fractional coordinates put every atom within 0.02 Å of its measured place.", "Measured: volume 36.20 Å³/atom (diffraction)."], "notes_on_the_results": {"notes": ["The formation energy is relative to distorted bcc Eu (antiferromagnetic in r²SCAN+rVV10) and rhombohedral Bi.", "The crystal lies 10 meV per atom above another structure of this formula, one built by analogy with a form of Ca₅Bi₃, in space group Pnma. That structure has a formation energy of −1.081 eV per atom and 34.5 Å³ per atom, and is listed with 32 atoms in its primitive cell. On its own mesh of k-points, that structure's gap is zero in r²SCAN+rVV10 (a full calculation may find another magnetic order, and a gap that differs by about 1 eV).", "The relaxed crystal is itself among the listed phases, one from the Materials Project, and the Materials Project or the COD lists a sample in its space group.", "It has no gap, as the valence and conduction bands overlap, by at least 0.07 eV. r²SCAN puts europium's filled 4f states too high, which often closes a gap, and then makes its magnetic order unreliable. In that functional the crystal's electrons nearly fill whole bands, so the real one may well be a semiconductor.", "With spin–orbit coupling it has no gap, as the valence and conduction bands, of both spins together, overlap by at least 0.09 eV. Without it there is none, as they overlap by at least 0.07 eV. The two overlaps come from different k-points, so a change in them needn't all be the coupling's.", "r²SCAN+rVV10 can choose the wrong magnetic order in a metal.", "No value is given for the states at the Fermi level or the Sommerfeld coefficient, since the states vary too steeply with energy there for an average to describe them."], "on_the_method": {"known_error": "On compounds with a large volume per atom in our tests, it missed measured formation enthalpies by 0.06 eV per atom and volumes by 1.7% on average. Its competing phases and elements may have used any of our builds. Put on one zero, their energies agreed within 0.13 meV per atom in nine of ten, but about one magnetic run in fifty ended in another state."}}, "run_times": {"relaxation_and_ground_state": ["Our DFT code, r²SCAN+rVV10 single point (16 atoms, 36 k-points, spin-polarised): 43 s on 4 vCPUs (AMD EPYC).", "Our DFT code, r²SCAN+rVV10 single point, 13 runs (spin-polarised): from 16 s to 2.0 min (both of those: 16 atoms, 96 k-points, light settings) on 16 vCPUs (AMD EPYC), summing to 8.4 min.", "Our DFT code, r²SCAN+rVV10 relaxation, 2 runs (16 atoms, 96 k-points, spin-polarised, 5 steps): 31 to 33 s each on 16 vCPUs (AMD EPYC).", "Our DFT code, r²SCAN+rVV10 single point with band energies, 3 runs (16 atoms, 189 k-points, spin-polarised): from 40 s (bands at 10 k-points) to 86 s (bands at 68 k-points) on 16 vCPUs (AMD EPYC), summing to 2.8 min.", "Our DFT code, r²SCAN+rVV10 single point with density of states (16 atoms, 36 k-points, 288-point k-mesh for the density of states, spin-polarised): 28 s on 16 vCPUs (AMD EPYC).", "Our DFT code, r²SCAN+rVV10+SOC single point with density of states (16 atoms, 36 k-points, 288-point k-mesh for the density of states): 90 s on 16 vCPUs (AMD EPYC).", "Our DFT code, r²SCAN+rVV10+SOC single point with band energies (16 atoms, 36 k-points, bands at 11 k-points): 62 s on 16 vCPUs (AMD EPYC).", "Together these used 4.1 vCPU-hours."]}}